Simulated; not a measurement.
{"defect": "interstitial H", "place": "1.3 Å into the amorphous SiO₂ from interface 1, Si(110) under SiO₂", "stack": "SiO₂ on Si(110)", "series": ["interstitial H in a stack of SiO₂ on Si(110), by its depth at interface 1, Si(110) under SiO₂"], "model": "The clean cell has 231 atoms and is 10.9 × 11.5 Å in the plane. It repeats 19 Å of Si and 12 Å of amorphous SiO₂, with no vacuum. In the plane the Si has r²SCAN's lattice constant (a = 5.444 Å). The film is one small, fully bonded network of about 2.3 g/cm³, which stands in for the glass. The channel's atoms with one, two and three bonds to O number 10, 1 and 0 at interface 1, and 10, 0 and 0 at interface 2. The cell is one of 48 networks that were annealed by switching bonds under a model of springs, with six H atoms on chosen sorts of site. The learned potential PET-MAD relaxed the lowest, and r²SCAN chose among eight for a low energy, a clean gap, a small field in the channel and a usual density. The cell was aged until 47 anneals and pushes with PET-MAD proposed nothing that r²SCAN put 0.01 eV lower. r²SCAN then relaxed its atoms and its period. A real interface has many local structures, and this is only one.", "method": "Plane-wave PAW DFT in our DFT code, with waves that fade out about a cutoff of 510 eV and end at 561, the one k-point (¼, ¼, ¼) and 0.01 eV of Gaussian smearing. The meta-GGA r²SCAN and the screened hybrid HSE06 each relaxed all the atoms, at a fixed lattice. The learned potential PET-MAD, which knows no charge, relaxed 74 starts near this site and proposed 24 forms. Rough neutral single points, and then the relaxed states' orbitals, suggested which charges could be stable with the Fermi level between about -1.6 and 2.7 eV on HSE06's scale below. No charge past ±4 was tried, nor past ±2 in a cell that differs from the clean one only by an O atom or an added H. r²SCAN relaxed the likeliest forms, and some that were built by rule, with the charge +1, 0 or −1. In each charge that it held, it also relaxed any new form among the lowest two that another learned potential found from those forms and 32 or more distortions. That search had two rounds, whose starts and forms are counted together, repeats included. The second had more and other distortions, and handed up to twice as many forms to r²SCAN. HSE06 relaxed the lowest of them and further starts, with the charge +1, 0 or −1. Each charge's lowest state was then solved again, in every functional, with a free spin and a search for lower electronic states. A charge counts only if it stays at the defect. Its periodic images are removed by this study's own solution of Komsa and Pasquarello's model, with a Gaussian charge and a fitted dipole between layers of calculated permittivity, lined up at the far atoms. As a check, HSE06 relaxed each state again in a cell of twice the area, without that search. A layer's band edges are calculated apart, in the same functional on a k-mesh, and lined up by the potential at its inner atoms. They are the bulk material's, and lack a thin layer's confinement, though a monolayer's are those of the lone sheet. A crystal's have r²SCAN's shift from spin–orbit coupling, which nothing else has, and a glass's lie in the tails of its bands. No energy has vibrations or temperature.", "known_errors": "Against 10 measured levels of dangling bonds at Si and SiC under SiO₂, HSE06 was 0.58 eV off on average (28% of the gap). That failed our check, as it did no better between like cases than predicting no change. On Si its +1/0 levels were on average 0.31 eV too low (28%), and its 0/−1 levels 0.13 eV too high (12%). On SiC those of a C adatom over a second-layer C, which may not be the measured centre, were 2.01 eV too high (62%). Against 46 measured levels of main-group defects in bulk crystals, placed in the middle of such stacks' channels, HSE06 gave a value for 43, and was 0.13 eV off on average (7% of the gap). That missed our marks, but beat predicting no change between like cases. Against 24 measured levels of transition metals placed likewise, HSE06 was 0.18 eV off on average (13% of the gap). That passed our check. Against 9 measured levels in insulators, which are less surely assigned, HSE06 gave a value for 7, and was 0.54 eV off on average (8% of the insulator's calculated gap), mostly too low. That missed our marks, but beat predicting no change between like cases. Against 36 measured valence offsets at insulators, HSE06 was 0.73 eV off on average (36% of their size), mostly too low. That missed our marks, but beat predicting no change between like cases. HSE06's isotropic hyperfine couplings were a median of 22% from 9 measured ones. That missed our marks, but beat predicting no change between like cases. This stack's HSE06 barrier for holes from Si into amorphous SiO₂, as a mean over its interfaces, is 0.91 eV (20%) under the median of 4 laboratories' measurements. This stack's HSE06 barrier for electrons from the valence edge of Si into amorphous SiO₂, as a mean over its interfaces, is 0.33 eV (8%) under the median of 2 laboratories' measurements. A 4×4 k-mesh moved r²SCAN's formation energies of seven defects by up to 0.03 eV (about 1%) in a stack on Si that is 12 Å wide, and a Si vacancy's by 0.18 eV (about 5%) in one of 11 Å. The search for forms had one round unless the method says two, and it can miss a lower one, above all in a glass. After one round, a harder search put some charge over 0.1 eV lower in r²SCAN in 18 of 70 random defects, by 0.55 eV on average (19% of those formation energies) and up to 1.3. After two, a third round did so in 8 of 50 others, by 0.47 eV on average (23% of those formation energies) and up to 1.0. A state with fewer than two unpaired electrons had our DFT code's light search for lower electronic states, and its standard one lowered none of 180 such states. In 139 defects, VASP's r²SCAN levels on the same structures differed by 0.02 eV on average (0.8% of the first layer's HSE06 gap).", "notes": ["In HSE06's charge 0 and −1 the defect's rebonding has left Si101 short of a bond, about 5 Å away and 3.0 Å into the Si from interface 1, Si(110) under SiO₂. In charge 0 an unpaired electron is centred there. A carrier on such an atom counts as staying at the defect, but the place given and the model of the images don't follow it there. ", "The defect may have further levels in its own layer's wider gap, since a charge whose orbital lies in the bands of Si can't be kept on it here.", "In charge +1 it lies 0.6 Å into the Si from interface 1, Si(110) under SiO₂."], "conventions": "Edges, levels and orbitals count from each functional's own valence edge of Si, where that layer comes nearest to the defect. A formation energy has the Fermi level there, and exchanges atoms with H₂ molecules. Atoms keep their numbers in the clean stack. The near atoms' places count from the defect's centre, with z across the layers. Each is at its periodic image nearest that, so a bond may cross the cell's edge. An IAO charge is an atom's charge in our DFT code's intrinsic atomic orbitals. A distortion includes any shift of whole layers against each other, which so small a cell can exaggerate.", "band_edges_eV": {"HSE06": {"Si": {"valence": 0.0, "conduction": 1.13}, "amorphous SiO₂": {"valence": -3.53, "conduction": 3.94}}, "HISS": {"Si": {"valence": 0.0, "conduction": 1.41}, "amorphous SiO₂": {"valence": -4.02, "conduction": 4.53}}, "TASK": {"Si": {"valence": 0.0, "conduction": 1.0}, "amorphous SiO₂": {"valence": -3.3, "conduction": 5.2}}, "r²SCAN": {"Si": {"valence": 0.0, "conduction": 0.76}, "amorphous SiO₂": {"valence": -2.95, "conduction": 3.41}}, "G₀W₀ from HSE06, in the bulk crystal, on HSE06's scale, with no like correction to the defect's levels": {"known_error": "G₀W₀'s edges aren't shown to be better than the hybrids'. It has no vertex terms or vibrations, its gap of Si is 1.41 eV, or 26% over the 1.12 measured at room temperature, and a start from r²SCAN made seven crystals' gaps 6 to 15% narrower.", "Si": {"valence": -0.55, "conduction": 0.86}}}, "lowest held charges as the Fermi level rises through the gap of Si": {"HSE06": ["+1", "−1"], "HISS": ["+1", "−1"], "TASK": ["+1", "−1"], "r²SCAN": ["+1", "−1"]}, "charge_transition_levels": [{"charges": "+1/0", "eV": {"HSE06": 1.02, "HISS": 1.19, "TASK": 0.59, "r²SCAN": 0.68}, "against Si": {"in the gap": ["HSE06", "HISS", "TASK", "r²SCAN"]}, "in_HSE06": {"both_charges_can_be_the_lowest": false, "mass_weighted_distortion_angstrom_root_u": 8.1, "note": "The two charges differ in their bonds, so the distortion and any relaxation energy include that rebonding, which may have a barrier.", "from the edges of Si, eV": {"over_valence": 1.02, "under_conduction": 0.11}, "from the edges of amorphous SiO₂, eV": {"over_valence": 4.55, "under_conduction": 2.92}, "eV in a cell of twice the area": 1.0}}, {"charges": "+1/−1", "eV": {"HSE06": 0.83, "TASK": 0.52, "r²SCAN": 0.55}, "against Si": {"in the gap": ["HSE06", "HISS", "TASK", "r²SCAN"]}, "in_HSE06": {"both_charges_can_be_the_lowest": true, "mass_weighted_distortion_angstrom_root_u": 7.0, "note": "The two charges differ in their bonds, so the distortion and any relaxation energy include that rebonding, which may have a barrier.", "from the edges of Si, eV": {"over_valence": 0.83, "under_conduction": 0.3}, "from the edges of amorphous SiO₂, eV": {"over_valence": 4.36, "under_conduction": 3.11}, "eV in a cell of twice the area": 0.84}}, {"charges": "0/−1", "eV": {"HSE06": 0.64, "HISS": 0.98, "TASK": 0.44, "r²SCAN": 0.41}, "against Si": {"in the gap": ["HSE06", "HISS", "TASK", "r²SCAN"]}, "in_HSE06": {"both_charges_can_be_the_lowest": false, "mass_weighted_distortion_angstrom_root_u": 3.4, "from the edges of Si, eV": {"over_valence": 0.64, "under_conduction": 0.49}, "from the edges of amorphous SiO₂, eV": {"over_valence": 4.17, "under_conduction": 3.3}, "at the fixed atoms of charge 0": {"relaxation_energy_eV": 0.35}, "eV in a cell of twice the area": 0.68}}], "U = E(q+1) + E(q−1) − 2E(q), in eV, by q": {"0": {"HSE06": -0.38, "HISS": -0.2, "TASK": -0.15, "r²SCAN": -0.28}}, "charge_states": [{"charge": "+1", "formation_energy_eV": {"HSE06": 0.44, "HISS": 0.26, "r²SCAN": 0.64}, "in_HSE06": {"net_spin_moment_mu_B": 0, "atoms": [{"atom": "H232", "bonds_angstrom": {"Si112": 1.616, "Si109": 1.632}, "bond_angles_degrees": [145.5], "iao_charge": -0.15}, {"atom": "Si109", "bonds_angstrom": {"O197": 1.61, "H232": 1.632, "Si118": 2.322, "Si100": 2.327}, "bond_angles_degrees": [96.0, 98.0, 109.8, 112.6, 116.3, 120.0], "iao_charge": 0.76, "iao_charge_in_the_clean_stack": 0.52}, {"atom": "Si112", "bonds_angstrom": {"H232": 1.616, "O161": 1.616, "Si119": 2.321, "Si101": 2.335}, "bond_angles_degrees": [100.0, 106.4, 107.1, 108.2, 110.5, 122.4], "iao_charge": 0.74, "iao_charge_in_the_clean_stack": 0.51}], "new_bonds_angstrom": {"Si109–H232": 1.63, "Si112–H232": 1.62}, "broken_bonds_angstrom": {"Si109–Si112": 3.1}, "largest_move_of_a_host_atom_angstrom": {"within 5 Å": 0.4, "beyond": 0.11}, "included_correction_for_periodic_images_eV": 0.05, "near_atoms_angstrom": {"H232": [-0.47, -1.07, -1.91], "O161": [-2.08, 0.66, -1.19], "O186": [1.36, 2.03, -0.92], "Si112": [-1.08, 0.34, -2.41], "O197": [1.34, -2.37, -0.9], "O166": [-2.23, 1.92, 1.02], "Si119": [0.56, 1.98, -2.37], "O177": [-2.42, -1.91, 1.08], "Si109": [0.52, -2.32, -2.28], "O183": [-0.57, 1.42, 2.99], "Si137": [-2.65, 2.02, -0.5], "O191": [1.07, -0.58, 3.19], "O222": [2.3, -2.35, 1.5], "H121": [3.58, -0.08, -1.02], "Si138": [-0.31, 0.02, 3.75], "O190": [-1.48, -1.02, 3.36], "Si159": [-1.79, 2.34, 2.51], "Si118": [-1.14, -3.95, -2.28], "Si101": [-2.4, -0.06, -4.3], "Si100": [1.76, -1.93, -4.21]}}, "change of HSE06's formation energy in a cell of twice the area, eV": -0.01, "higher_forms_without_the_electronic_search": {"r²SCAN": [{"eV_higher": 0.3, "net_spin_moment_mu_B": 0, "new_bonds_angstrom": {"O177–H232": 1.01}}, {"eV_higher": 0.37, "net_spin_moment_mu_B": 0, "new_bonds_angstrom": {"O197–H232": 0.97}}, {"eV_higher": 0.65, "net_spin_moment_mu_B": 0, "new_bonds_angstrom": {"Si109–O161": 1.81, "Si112–Si137": 2.38, "O161–H232": 0.98}, "broken_bonds_angstrom": {"Si109–Si112": 3.22, "Si137–O161": 3.48}}, {"eV_higher": 0.7, "net_spin_moment_mu_B": 0, "new_bonds_angstrom": {"O190–H232": 0.98}}, {"eV_higher": 0.76, "net_spin_moment_mu_B": 0, "new_bonds_angstrom": {"Si112–H232": 1.49}, "broken_bonds_angstrom": {"Si101–Si112": 3.83}}]}}, {"charge": "0", "formation_energy_eV": {"HSE06": 1.46, "HISS": 1.45, "r²SCAN": 1.32}, "in_HSE06": {"net_spin_moment_mu_B": 1, "atoms": [{"atom": "H232", "bonds_angstrom": {"Si112": 1.491}, "iao_charge": -0.11}, {"atom": "Si101", "bonds_angstrom": {"Si89": 2.323, "Si102": 2.335, "Si98": 2.338}, "bond_angles_degrees": [110.6, 113.0, 113.3], "iao_charge": -0.01, "iao_charge_in_the_clean_stack": -0.05}, {"atom": "Si112", "bonds_angstrom": {"H232": 1.491, "O161": 1.662, "Si119": 2.333, "Si109": 2.376}, "bond_angles_degrees": [98.7, 103.4, 104.0, 106.6, 115.3, 126.4], "iao_charge": 0.58, "iao_charge_in_the_clean_stack": 0.51}], "new_bonds_angstrom": {"Si112–H232": 1.49}, "broken_bonds_angstrom": {"Si101–Si112": 3.51}, "largest_move_of_a_host_atom_angstrom": {"within 5 Å": 1.0, "beyond": 0.33}, "hirshfeld_spins": {"Si101": 0.5}, "hyperfine_couplings_MHz": [{"atom": "Si101", "isotope": "Si-29", "isotropic": -240.1, "principal_values": [-370.5, -175.6, -174.1]}, {"atom": "Si80", "isotope": "Si-29", "isotropic": -34.3, "principal_values": [-44.5, -29.9, -28.5]}, {"atom": "H232", "isotope": "H-1", "isotropic": 11.0, "principal_values": [9.9, 10.5, 12.6]}, {"atom": "Si89", "isotope": "Si-29", "isotropic": -4.7, "principal_values": [-11.4, -2.4, -0.4]}], "localised_orbitals": [{"eV": 1.14, "spin": "down", "filling": 0.0, "share_on_the_near_atoms": 0.62, "largest_shares": {"Si101": 0.36, "Si89": 0.06}}], "included_correction_for_periodic_images_eV": 0.0, "near_atoms_angstrom": {"H232": [0.0, 0.0, 0.0], "Si112": [-0.48, 0.09, -1.41], "O161": [-2.07, 0.56, -1.34], "O197": [1.38, -2.3, -0.95], "O166": [-2.18, 1.79, 0.95], "Si109": [0.34, -2.0, -2.2], "O186": [1.65, 2.29, -1.02], "Si119": [0.61, 1.97, -2.26], "O177": [-2.46, -1.91, 1.05], "Si137": [-2.64, 1.89, -0.58], "O183": [-0.55, 1.42, 2.97], "O191": [1.07, -0.6, 3.19], "O222": [2.35, -2.32, 1.46], "H121": [3.55, -0.08, -1.04], "Si138": [-0.31, 0.01, 3.72], "O190": [-1.48, -1.01, 3.32], "Si159": [-1.77, 2.3, 2.42], "Si101": [-2.46, -0.06, -4.3], "Si98": [-3.79, 1.86, -4.17], "Si102": [-3.79, -1.98, -4.18], "Si89": [-1.03, -0.07, -6.13]}}, "change of HSE06's formation energy in a cell of twice the area, eV": -0.04, "higher_forms_without_the_electronic_search": {"r²SCAN": [{"eV_higher": 0.14, "net_spin_moment_mu_B": 1, "new_bonds_angstrom": {"Si112–H232": 1.52}, "broken_bonds_angstrom": {"Si109–Si112": 2.7}}, {"eV_higher": 0.3, "net_spin_moment_mu_B": 1, "new_bonds_angstrom": {"Si109–H232": 1.57}}, {"eV_higher": 0.69, "net_spin_moment_mu_B": 1, "new_bonds_angstrom": {"O197–H232": 0.96}, "broken_bonds_angstrom": {"Si109–O197": 2.52}}, {"eV_higher": 0.97, "net_spin_moment_mu_B": 1}]}}, {"charge": "−1", "formation_energy_eV": {"HSE06": 2.1, "HISS": 2.43, "r²SCAN": 1.73}, "in_HSE06": {"net_spin_moment_mu_B": 0, "atoms": [{"atom": "H232", "bonds_angstrom": {"Si112": 1.515}, "iao_charge": -0.16}, {"atom": "Si101", "bonds_angstrom": {"Si89": 2.337, "Si102": 2.376, "Si98": 2.384}, "bond_angles_degrees": [100.2, 104.1, 104.8], "iao_charge": -0.2, "iao_charge_in_the_clean_stack": -0.05}, {"atom": "Si112", "bonds_angstrom": {"H232": 1.515, "O161": 1.676, "Si119": 2.323, "Si109": 2.355}, "bond_angles_degrees": [93.0, 97.3, 97.8, 107.4, 113.6, 135.8], "iao_charge": 0.52, "iao_charge_in_the_clean_stack": 0.51}], "new_bonds_angstrom": {"Si112–H232": 1.51}, "broken_bonds_angstrom": {"Si101–Si112": 2.85}, "largest_move_of_a_host_atom_angstrom": {"within 5 Å": 0.74, "beyond": 0.23}, "included_correction_for_periodic_images_eV": -0.01, "near_atoms_angstrom": {"H232": [-0.15, -0.01, -0.19], "Si112": [-0.66, 0.06, -1.61], "O161": [-2.22, 0.58, -1.26], "O197": [1.36, -2.33, -0.94], "O186": [1.57, 2.21, -1.02], "Si109": [0.34, -1.99, -2.2], "Si119": [0.55, 1.91, -2.29], "O166": [-2.28, 1.87, 0.99], "O177": [-2.46, -1.92, 1.05], "O183": [-0.57, 1.42, 2.95], "Si137": [-2.69, 1.95, -0.55], "O191": [1.07, -0.59, 3.19], "O222": [2.35, -2.34, 1.46], "Si138": [-0.31, 0.01, 3.7], "H121": [3.58, -0.08, -1.05], "O190": [-1.48, -1.02, 3.32], "Si159": [-1.8, 2.32, 2.44], "Si101": [-2.17, -0.07, -4.03], "Si98": [-3.69, 1.76, -4.16], "Si102": [-3.69, -1.89, -4.19], "Si89": [-1.07, -0.07, -6.09]}}, "change of HSE06's formation energy in a cell of twice the area, eV": 0.01, "higher_forms_without_the_electronic_search": {"r²SCAN": [{"eV_higher": 0.22, "net_spin_moment_mu_B": 0, "new_bonds_angstrom": {"Si109–H232": 1.52}, "broken_bonds_angstrom": {"Si100–Si109": 2.68}}, {"eV_higher": 0.8, "net_spin_moment_mu_B": 0, "new_bonds_angstrom": {"Si156–H232": 1.5}}, {"eV_higher": 0.9, "net_spin_moment_mu_B": 0, "new_bonds_angstrom": {"Si154–H232": 1.53}}, {"eV_higher": 1.0, "net_spin_moment_mu_B": 0, "new_bonds_angstrom": {"H129–H232": 0.75}, "broken_bonds_angstrom": {"O128–H129": 2.17}}, {"eV_higher": 1.05, "net_spin_moment_mu_B": 0, "new_bonds_angstrom": {"H123–H232": 0.74}, "broken_bonds_angstrom": {"Si122–H123": 2.96}}, {"eV_higher": 1.26, "net_spin_moment_mu_B": 0, "new_bonds_angstrom": {"Si132–H232": 1.5}}, {"eV_higher": 1.56, "net_spin_moment_mu_B": 0, "new_bonds_angstrom": {"Si138–H232": 1.54}}]}}], "agreement_of_the_functionals": {"formation_energies_of_one_sign": "3 of 3"}, "run_times": ["r²SCAN relaxation in our DFT code, 29 runs (231 to 232 atoms): 48 to 1,284 s each on 16 vCPUs (AMD EPYC, AMD EPYC 9755, AMD EPYC 9R45, Intel Xeon, Intel Xeon 6975P-C, Intel Xeon Platinum 8488C).", "search of the defect's forms with the learned potential PET-MAD, 2 runs (232 atoms): 366 to 466 s each on 16 vCPUs (AMD EPYC).", "r²SCAN single point with a search for lower states in our DFT code, 5 runs (231 to 232 atoms): 91 to 518 s each on 16 vCPUs (AMD EPYC, Intel Xeon).", "r²SCAN rough single points on the proposed forms in our DFT code, 4 runs (232 atoms): 64 to 122 s each on 16 vCPUs (AMD EPYC, AMD EPYC 9755, Intel Xeon 6975P-C).", "r²SCAN relaxation in our DFT code, 2 runs (232 atoms): 14 s each on one H100.", "relaxations with a learned potential, and not DFT, 6 runs (232 atoms): 7 to 10 s each on one shared H100.", "HSE06 relaxation in our DFT code (231 atoms): 241 s on 16 vCPUs (AMD EPYC).", "HSE06 single point with a search for lower states in our DFT code, 6 runs (231 to 232 atoms): 29 to 45 s each on one H100.", "HSE06 relaxation in our DFT code, 7 runs (232 to 463 atoms): 14 to 53 s each on one H100.", "HISS single point with a search for lower states in our DFT code, 4 runs (231 to 232 atoms): 44 to 59 s each on one H100.", "TASK single point with a search for lower states in our DFT code, 3 runs (232 atoms): 10 to 13 s each on one H100.", "TASK single point with a search for lower states in our DFT code (231 atoms): 85 s on 16 vCPUs (AMD EPYC).", "HSE06 relaxation in our DFT code (462 atoms): 34 s on one H200."]}